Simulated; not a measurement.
{"formula": "Sr2GaNbO6", "space_group": "C2/m", "property": "Bader charges", "method": {"name": "r²SCAN, with Bader's analysis of the density", "program": "our DFT code", "known_error": "In our tests on over 100 crystals, our DFT code's and VASP's mean charges of an element differed by 0.01 e in the median, and by about 0.3 e at most, in perchlorates, where our DFT code's match a calculation with all the electrons."}, "notes": ["A Bader charge is not an oxidation state: in a salt it's usually smaller, and in an alloy it also counts how the atoms share the space.", "Our own script averages the atoms' charges, and gives any maximum of the density on a bond between two like atoms of a non-metal or metalloid to those atoms.", "The remaining notes are on the crystal's structure and ground state.", "In a wide-gap oxide of Ti, V, Nb, Ta, Mo or W, the gap in r²SCAN is typically 0 to 15% below the measured edge of absorption, by our tests."], "values": {"mean_charges_e": {"Sr": 1.63, "Ga": 2.03, "Nb": 2.84, "O": -1.36}, "mean_basin_volumes_Å3": {"Sr": 15.6, "Ga": 6.8, "Nb": 8.6, "O": 12.7}}, "structure": {"cell": {"a": 9.652, "b": 5.574, "c": 5.593, "beta": 125.4}, "sites": [["Sr", "4i", 0.2503, 0, 0.7516], ["Ga", "2a", 0, 0, 0], ["Nb", "2d", 0, 0.5, 0.5], ["O", "4i", 0.2499, 0, 0.2887], ["O", "8j", 0.0199, 0.2498, 0.7699]], "relaxed_in": "r²SCAN", "starting_structure": "a calculated one from the Alexandria database"}, "ground_state": {"method": "r²SCAN", "program": "our DFT code", "energy_above_hull_meV_per_atom": 0, "magnetic_order": "none"}, "notes_on_the_results": {"notes": ["The remaining notes are on the crystal's structure and ground state.", "The crystal's relaxation began in space group P2_1/c with 20 atoms in the primitive cell, and ended within 0.03 Å of the higher symmetry of space group C2/m."]}, "run_times": {"this_property": ["Our DFT code, r²SCAN single point with Bader charges (10 atoms, 300 k-points): 19 s on 4 vCPUs (AMD EPYC)."]}}